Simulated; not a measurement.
{"property": "energy of a planar fault in a random alloy", "host": "Cu", "host_structure": "fcc", "alloy": "Cu(1−x)Ge(x) at x = 0.083", "fault": "intrinsic stacking fault on (1 1 1)", "series": ["The intrinsic stacking fault on (1 1 1) in fcc Cu(1−x)Ge(x)", "The intrinsic stacking fault on (1 1 1) in fcc Cu with a guest on a twelfth of the sites of Cu"], "definition": "The energy is the excess over the same cell before it slips, for each unit of area. It's the mean over six planes, each slipped in turn, with no atoms changing places, and so with no segregation. The alloy is taken as random, in the host's structure, and needn't be stable so. A negative energy means that the faulted alloy lies below the perfect one.", "method": "r²SCAN, with plane waves and PAW, in a leaning periodic cell of 72 atoms with no vacuum, and one fault in its 13 Å. The cell is a special quasirandom one of our own making, with as many guests in each plane, annealed so that their pairs, and the changes in those on slipping, are near a random alloy's. Its volume and atoms were relaxed. After each slip the atoms and the cell's height relaxed again. The plane waves faded out smoothly about a cutoff of 450 eV, with Gaussian smearing of 0.2 eV, and energies are taken to zero width. It was relaxed on 3×3×2 k-points, and its energy is on 6×6×4. The DFT code's search for lower electronic states ran on each final structure, on the coarser mesh, and included magnetic ones. PBEsol and RPBE repeated every slip as single points on r²SCAN's structures, at 360 and 360 eV. The structures were scaled by 0.997 for PBEsol and 1.027 for RPBE, which brings the pure host to that functional's own volume. There is no spin–orbit coupling, and no vibration or temperature. r²SCAN took 3 such cells, from different seeds, and the energy is their mean. The other methods took the first alone, and add r²SCAN's change from that to the mean. The details below are the first's.", "known_errors": "The changes from the pure host missed their check against six measured alloys, of Cu, Ag, Ni and Ge. All fell, as measured, but five fell too far, and the median error was 91% (19 mJ/m²). In Cu that can take the energy below zero, where the measured ones stay positive. The one semiconductor was GeSi, whose measured change is within its own error. Real alloys needn't be random. Denser k-meshes moved three metallic alloys' energies by about 2 mJ/m² or less, which is up to a third of a small one. Six pure metals in this short cell were within 3 mJ/m² of their own records, which is 16% for Ag. Dilute cells from different seeds can be alike, and then understate the error. ", "fault_energy_mJ_per_m2": {"r2SCAN": -7.5, "PBEsol": -11.5, "RPBE": -2.9}, "agreement": "A method is within 3 of zero, so the sign is unsure. They span 8.6, or 118% of their mean size.", "by_cell_r2SCAN_mJ_per_m2": [-8.0, -7.7, -6.8], "by_slip_mJ_per_m2": {"r2SCAN": [-5.9, -16.5, -64.0, 68.8, -7.5, -22.9], "PBEsol": [-9.0, -19.4, -61.5, 58.2, -13.3, -27.0], "RPBE": [0.0, -8.9, -40.5, 46.6, -2.9, -14.9]}, "standard_deviation_of_single_slips_r2SCAN_mJ_per_m2": 43.2, "at_the_fault_r2SCAN": {"on_the_coarser_mesh_mJ_per_m2": 8.9, "expansion_along_the_normal_ang": 0.01, "bonds_across_a_plane": {"Cu–Cu": {"count": 30.3, "mean_ang": 2.553}, "Cu–Ge": {"count": 5.3, "mean_ang": 2.555}, "Ge–Ge": {"count": 0.3, "mean_ang": 2.761}}}, "before_the_slip_r2SCAN": {"a_ang": 3.609, "a_over_the_host's": 1.0094, "bonds_in_the_cell": {"Cu–Cu": {"count": 362.0, "mean_ang": 2.549}, "Cu–Ge": {"count": 68.0, "mean_ang": 2.565}, "Ge–Ge": {"count": 2.0, "mean_ang": 2.81}}, "mean_bader_charges_e": {"Cu": 0.0, "Ge": -0.05}, "cell_ang": [[7.656, -4.42, 0.0], [0.0, 8.841, 0.0], [0.0, 0.0, 12.503]], "atoms_ang": ["Cu 1.251 0.738 1.063", "Cu 2.545 2.957 1.051", "Cu 3.801 0.747 1.052", "Cu 5.078 2.943 1.021", "Ge 6.374 0.730 1.052", "Cu -0.014 7.356 1.057", "Cu 1.286 5.156 1.037", "Cu 2.525 -1.483 1.041", "Cu 3.787 5.137 0.986", "Cu 5.089 -1.478 1.038", "Cu 6.388 -3.703 1.030", "Cu 0.018 2.934 1.052", "Cu 2.543 1.472 3.119", "Cu 3.808 3.656 3.125", "Cu 5.085 1.469 3.135", "Cu 6.375 3.661 3.128", "Cu 0.000 5.890 3.153", "Cu 1.259 -0.740 3.122", "Cu 2.511 5.893 3.116", "Cu 3.797 -0.730 3.111", "Ge 5.026 -2.995 3.029", "Cu 6.378 -0.741 3.151", "Cu 0.004 1.466 3.140", "Cu 1.290 3.684 3.128", "Cu 0.013 -0.029 5.204", "Cu 1.319 2.228 5.194", "Cu 2.592 -0.015 5.154", "Cu 3.853 2.226 5.190", "Cu 5.105 0.035 5.217", "Cu 6.386 2.212 5.211", "Cu 0.026 4.448 5.227", "Cu 1.288 6.619 5.195", "Cu 2.556 4.425 5.221", "Cu 3.826 -2.208 5.202", "Cu 5.115 4.416 5.217", "Ge 6.432 -2.157 5.299", "Ge 1.386 0.672 7.222", "Cu 2.591 2.967 7.278", "Cu 3.884 0.746 7.291", "Cu 5.123 2.951 7.287", "Cu 6.399 0.753 7.305", "Cu 0.007 7.336 7.282", "Cu 1.290 5.153 7.299", "Cu 2.587 -1.519 7.286", "Cu 3.830 5.145 7.296", "Cu 5.098 -1.461 7.307", "Cu 6.384 -3.711 7.317", "Cu 0.050 2.971 7.351", "Cu 2.548 1.504 9.356", "Cu 3.829 3.689 9.367", "Cu 5.109 1.496 9.361", "Cu 6.363 3.670 9.391", "Cu 0.001 5.901 9.374", "Cu 1.262 -0.751 9.361", "Cu 2.549 5.884 9.360", "Cu 3.831 -0.732 9.371", "Cu 5.053 -2.941 9.373", "Cu 6.354 -0.687 9.383", "Ge -0.097 1.531 9.464", "Cu 1.287 3.717 9.404", "Cu -0.017 -0.027 11.488", "Cu 1.279 2.235 11.492", "Ge 2.574 -0.008 11.472", "Cu 3.819 2.236 11.431", "Cu 5.118 0.008 11.450", "Cu 6.377 2.218 11.439", "Cu 0.009 4.433 11.466", "Cu 1.280 6.620 11.437", "Cu 2.548 4.423 11.448", "Cu 3.835 -2.231 11.453", "Cu 5.088 4.411 11.465", "Cu 6.350 -2.208 11.508"]}, "run_times": ["r²SCAN relaxation of the perfect crystal, in the DFT code (1 atoms): 12 s on 8 vCPUs (AMD EPYC).", "r²SCAN relaxation and single point of the perfect alloy, in the DFT code, 3 runs (72 atoms): 621 to 659 s each on 16 vCPUs (AMD EPYC).", "r²SCAN relaxation and single point of the alloy, slipped on one plane, in the DFT code, 18 runs (72 atoms): 456 to 675 s each on 16 vCPUs (AMD EPYC).", "PBEsol search for the perfect crystal's volume, in the DFT code (1 atoms): 4 s on 8 vCPUs (AMD EPYC).", "PBEsol single points on r²SCAN's structures, in the DFT code, 7 runs (72 atoms): 178 to 234 s each on 16 vCPUs (AMD EPYC).", "RPBE search for the perfect crystal's volume, in the DFT code (1 atoms): 6 s on 8 vCPUs (AMD EPYC).", "RPBE single points on r²SCAN's structures, in the DFT code, 7 runs (72 atoms): 155 to 179 s each on 16 vCPUs (AMD EPYC)."]}